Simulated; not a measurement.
{"formula": "TiNi7", "space_group": "P-6m2", "property": "optical response and colour of a metal", "method": {"name": "r²SCAN", "program": "dft", "known_error": "In our tests on 21 metals, its reflectance near 633 nm missed the measured one by 4 percentage points in the median, but by 19 to 28 in copper, TiN and AuAl₂, and in an earlier test by 38 in VN."}, "notes": ["The spectrum is that of independent particles, without local fields or spin–orbit coupling. The free electrons' damping isn't calculated, but taken as 0.1 eV. The transitions between bands are smeared by 0.1 eV, and their lifetimes, which would smooth peaks and dips, are left out.", "A reflectance is a flat surface's at normal incidence, and the colour is that of its mirror reflection in daylight. They and ε are means over polarisations. The film is free-standing and has that mean ε, and the sunlight is AM1.5G. The sphere is far smaller than the wavelength, and a value for a range is a mean over photon energy. The dip is the lowest clear local minimum from 390 to 750 nm, and its place is only rough.", "These are the figures of the magnetic order that is given, and can change much with that order. The plasma energy and colour can be far off if the moments are false.", "The lowest plasmon is taken as the first energy at which ε₁ rises through zero with an ε₂ under 2, or under 5 if that zero is sharp. The strongest peak of energy loss can lie far higher. Over 8 eV ε₁ often grazes zero, so the plasmon can be many eV wide, and another zero could have counted. Its energy hasn't been tested against measurement.", "The remaining notes are on the crystal's structure and ground state.", "r²SCAN can give a metal moments that are too large, or that the real one lacks, and can choose the wrong order."], "values": {"unscreened_plasma_energy_of_free_electrons_eV": 3.44, "least_unscreened_plasma_energy_over_polarisations_eV": 3.25, "polarisation_of_plasmon_and_onset": "along c", "lowest_plasmon_eV": 10.79, "interband_onset_eV": null, "reflectance_percent": {"450 nm": 60, "550 nm": 60, "633 nm": 60, "650 nm": 60}, "permittivity_at_633_nm": {"ε1": -2.9, "ε2": 26}, "dip_in_reflectance": {"wavelength_nm": 460, "reflectance_percent": 59}, "interband_ε2": {"0.5 eV": 99, "0.75 eV": 69, "1 eV": 52, "1.25 eV": 39, "1.5 eV": 32, "2 eV": 26, "3 eV": 20, "5 eV": 8.9}, "plasmonic_quality_−ε1/ε2_at_633_nm": 0.11, "colour_CIELAB": {"L*": 82, "a*": 0, "b*": 0, "C*": 0}, "sunlight_absorbed_by_an_opaque_piece_percent": 34, "daylight_through_a_10_nm_film_percent": 17, "width_of_hyperbolic_range_eV": 0.0, "absorption_of_a_small_sphere_in_water_um2_per_um3": {"400 to 700 nm": 11, "700 to 1350 nm": 4.0}, "mean_interband_ε2_from_800_to_2500_nm": 55}, "structure": {"cell": {"a": 4.994, "c": 4.061}, "sites": [["Ti", "1a", 0, 0, 0], ["Ni", "1d", "1/3", "2/3", 0.5], ["Ni", "3j", 0.4985, 0.5015, 0], ["Ni", "3k", 0.8283, 0.1717, 0.5]], "relaxed_in": "r²SCAN", "starting_structure": "a calculated one from the Alexandria database"}, "ground_state": {"method": "r²SCAN", "program": "dft", "energy_above_hull_meV_per_atom": 87, "magnetic_order": "ferromagnetic"}, "notes_on_the_results": {"notes": ["The free electrons' plasma energy is 3.44 eV (3.2 across c and 3.8 along c). The plasmon is given for light polarised along c, where the crystal conducts best. With the transitions between bands, the lowest plasmon lies at 10.79 eV, where that polarisation's ε₁ rises through zero and ε₂, with the free electrons' part, is 1.9.", "Up to 8 eV, the mean ε₂ of the transitions between bands has a local peak of 4.3 at 7.0 eV. For light polarised along c, the ε₂ of the transitions between bands is already over 1 at 0.3 eV, the lowest energy that is looked at, so no onset is given. A clear window, in which it stays under 1 just above the plasmon, is looked for only where the plasmon lies under 5 eV.", "The absorption of a small sphere of it in water has no strong, clear peak between 0.5 and 5 eV, but rises to 60 μm² per μm³ by 5 eV. The sphere's plasmon needs ε₁ near −3.5 and a small ε₂."]}, "run_times": {"this_property": ["r²SCAN single point with independent-particle optics (8 atoms, 1,200 k-points, 143 bands, k·p interpolation between the k-points, spin-polarised): 3.9 min on 4 vCPUs (AMD EPYC)."]}}